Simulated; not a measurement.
{"property": "how strain changes a point defect's energies", "host": "fcc Pt", "formula": "Pt", "defect": "Sn on a site of Pt", "symbol": "Sn_Pt", "method": "Plane-wave PAW DFT, in a supercell of 108 sites with 6×6×6 k-points, Methfessel–Paxton smearing of 0.2 eV and the defect's own symmetry, at 0 K and without vibrations, dispersion or spin–orbit coupling. It started on that site and was rattled and relaxed, and no other site was searched. PBEsol relaxed the atoms to 0.005 eV/Å without strain, and to 0.01 at each strain of the series. r²SCAN and RPBE each moved the atoms again, without strain. Each method has its own lattice and elastic constants, and its cutoff's middle is 390 eV in PBEsol, 570 eV in r²SCAN and 390 eV in RPBE. Each relaxed cell was searched for lower electronic states of that symmetry. A strained one starts from the unstrained structure and magnetic order, so another form may come lower under strain. Dipoles come from the stress less the perfect supercell's, averaged over the defect's own symmetry.", "known_error": "On about 4×4×4 k-points the main method (PBEsol, or RPBE in Fe, Co and Ni) missed 63 measured volumes of solutes and vacancies in elemental metals by just over 25% of their mean size on average, with every clear sign right, which narrowly fails a mark that was set beforehand. It was worst in iron and for both vacancies that were checked, whose contractions came out about twice the measured ones. No compound was checked. The series' departures from straight lines depend on the k-mesh, and are unsure.", "definitions": "Strain and stress are positive in tension. The conventional cell's a lies along x and its b in the plane of x and y, and tensors are listed as xx, yy, zz, yz, xz and xy. The elastic dipole is minus the formation energy's slope in the strain, with the atoms' chemical potentials fixed. The relaxation volume is that energy's slope in the pressure, where 1 Å³ is 6.24 meV/GPa. It's the crystal's change of volume at a fixed number of sites. An atom's listed neighbours are only its nearest, and may leave out bonds that are over about a tenth longer. Under biaxial strain the crystal is a film on the named plane with a free face, and under uniaxial stress a bar along the named direction with free sides, both by linear elasticity.", "notes": ["r²SCAN has no value for the defect, since the perfect supercell fell into another electronic state."], "host_crystal": {"space_group": "Fm-3m", "a_b_c_Å": {"PBEsol": [3.918, 3.918, 3.918], "r²SCAN": [3.94, 3.94, 3.94], "RPBE": [3.992, 3.992, 3.992]}, "volume_per_atom_Å3": {"PBEsol": 15.03, "r²SCAN": 15.29, "RPBE": 15.91}, "bulk_modulus_GPa": {"PBEsol": 288, "r²SCAN": 272, "RPBE": 231}, "elastic_constants_in_PBEsol_GPa": {"C11": 359, "C12": 253, "C44": 76}}, "structure_in_PBEsol": {"point_group_within_0.04_Å": "m-3m", "in_words": "One Sn has 12 Pt at 2.78 Å, and lies on a site of Pt, which in the perfect crystal has 12 neighbours at a mean 2.77 Å.", "nearest_atoms_Å": ["Sn 0.00 0.00 0.00", "Pt 1.97 1.97 0.00", "Pt 1.97 0.00 1.97", "Pt 1.97 0.00 -1.97", "Pt -1.97 1.97 0.00", "Pt -1.97 -1.97 0.00", "Pt 0.00 -1.97 -1.97", "Pt -1.97 0.00 1.97", "Pt 0.00 1.97 1.97", "Pt 0.00 -1.97 1.97", "Pt 1.97 -1.97 0.00", "Pt -1.97 0.00 -1.97", "Pt 0.00 1.97 -1.97"]}, "Bader_charges_and_volumes_in_PBEsol": "Sn +1.23 e and 12.6 Å³", "elastic_dipole_eV": {"PBEsol": [7.0, 7.0, 7.0, 0.0, 0.0, 0.0], "RPBE": [6.2, 6.2, 6.2, 0.0, 0.0, 0.0]}, "relaxation_volume_Å3": {"PBEsol": 3.9, "RPBE": 4.3}, "slopes_of_the_formation_energy": {"meV_per_%_of_biaxial_strain": {"(1 1 1)": {"PBEsol": -55, "RPBE": -46}}, "meV_per_%_of_strain_under_uniaxial_stress": {"[1 0 0]": {"PBEsol": -12, "RPBE": -10}}}, "agreement_of_the_methods": "Each of the defect's volumes and slopes has 2 methods. Of the 3 that aren't close to zero, they agree on every sign, and their range is a median 14% of the largest size.", "series_in_PBEsol": {"hydrostatic_pressure": {"volume_change_%": [-1.5, 0.0, 1.5], "pressure_GPa": [4.5, 0.0, -4.13], "defect": {"change_in_formation_energy_meV": [106, 0, -104], "mean_distance_from_Sn_to_its_12_nearest_Pt_Å": [2.768, 2.783, 2.797]}}, "biaxial_strain_on_(1 1 1)": {"strain_%": [-2.0, -1.0, 0.0, 1.0, 2.0], "stress_GPa": [-8.05, -3.65, 0.0, 3.17, 6.1], "volume_change_per_unit_strain": 0.78, "defect": {"change_in_formation_energy_meV": [127, 60, 0, -49, -87], "mean_distance_from_Sn_to_its_12_nearest_Pt_Å": [2.769, 2.775, 2.783, 2.791, 2.8]}}, "uniaxial_stress_along_[1 0 0]": {"strain_%": [-1.0, 0.0, 1.0], "stress_GPa": [-1.44, 0.0, 1.56], "volume_change_per_unit_strain": 0.17, "defect": {"change_in_formation_energy_meV": [12, 0, -13], "mean_distance_from_Sn_to_its_12_nearest_Pt_Å": [2.781, 2.783, 2.784]}}}, "run_times": ["PBEsol relaxation, in the DFT code (108 atoms): 64 s on 32 vCPUs (Intel Xeon).", "PBEsol relaxation and search for lower states of the perfect supercell, in the DFT code (108 atoms): 134 s on 32 vCPUs (AMD EPYC).", "PBEsol relaxation and search for lower states, in the DFT code (108 atoms): 178 s on 32 vCPUs (AMD EPYC).", "PBEsol relaxations and searches for lower states under strain of the perfect supercell, in the DFT code, 3 runs (108 atoms): 250 to 913 s each on 32 vCPUs (AMD EPYC).", "PBEsol relaxations and searches for lower states under strain, in the DFT code, 3 runs (108 atoms): 357 to 2,412 s each on 32 vCPUs (AMD EPYC, Intel Xeon).", "r²SCAN relaxation and search for lower states of the perfect supercell, in the DFT code (108 atoms): 487 s on 32 vCPUs (Intel Xeon).", "r²SCAN relaxation and search for lower states, in the DFT code (108 atoms): 1,010 s on 32 vCPUs (AMD EPYC).", "RPBE relaxation and search for lower states of the perfect supercell, in the DFT code (108 atoms): 155 s on 32 vCPUs (AMD EPYC).", "RPBE relaxation and search for lower states, in the DFT code (108 atoms): 637 s on 32 vCPUs (AMD EPYC 9755)."]}